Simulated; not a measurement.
{"formula": "CsPuSnTe3", "space_group": "P2_1/m", "property": "orbital make-up of the electronic states", "method": {"name": "r²SCAN+rVV10, with Löwdin's projections of the states", "program": "our DFT code", "known_error": "In our tests on 61 crystals, our DFT code and VASP agreed within 0.05 eV on a centre and 1 point on a share nine times in ten, but another choice of orbitals often changes a share by 10 to 60% of itself, and typically moves a centre by 0.1 eV, or by 0.3 for an early metal's d and 0.7 for a metal's p."}, "notes": ["Our DFT code projects the states on free atoms' orbitals, made orthogonal by Löwdin's method, and our own script averages over energy, so counts and shares are approximate.", "A shell's centre is the mean energy of the middle 80% of its filled states, over all its element's atoms, and its marks are the means around their 10% and 90% points. Its count includes its share of the bonds, so a formally empty shell has one too.", "Energies are from the valence-band top, and states are counted down to −12 eV, or −17 for Cs 5p, Pu 6d, Sn 5s, Sn 5p, Te 5s and Te 5p. A shell may have gaps between its marks, so its centre is a mean and needn't be a level. Weight in a distant band can pull a mark far out, and the centre too.", "In reality the 5f states of Pu are much changed by spin–orbit coupling and by correlation, which are left out, so their figures are only a rough guide.", "The shares of the highest filled and the lowest empty state are means over any states that are degenerate with them. Those within 0.3 eV can differ, since a flatter band nearby can outweigh that state.", "The rest of the states lies in shells that aren't named, such as most elements' outer s, or in no orbital, as between the atoms. Most metals' empty p shells aren't projected on, so their neighbours' counts and shares take in part of that weight.", "The empty d shell of Cs isn't projected on, so the other atoms' shares take in part of that weight.", "The d shell of Pu is wide enough to take in part of the neighbours' states, so its weight in the filled states can be too high.", "These states are calculated without spin–orbit coupling, which would split Cs 5p, Sn 5p and Te 5p, and could mix or swap the make-up of the band edges.", "The remaining notes are on the crystal's structure and ground state.", "A partly filled 5f shell has several states in r²SCAN, and a calculation can end in one that is up to 0.1 eV per atom above the lowest, with another gap and another ranking of the magnetic orders.", "The ground state's two gaps alone don't show whether spin–orbit coupling has inverted the bands.", "With moments on an open 5f shell, the gap in r²SCAN+rVV10 was typically one to two thirds of HSE06's in our tests, both without spin–orbit coupling, which may narrow them.", "With spin–orbit coupling a gap in r²SCAN+rVV10 is usually too narrow, unless the bands are inverted, so it needn't be nearer the real one than the gap without.", "r²SCAN+rVV10 can choose the wrong magnetic order, or give one to a crystal that really has none."], "caution": "The crystal's structure or ground state is in some doubt; see the notes after the results.", "values": {"filled_shells": {"Cs 5p": {"electrons_per_atom": 6.0, "centre_eV": -8.99, "lower_mark_eV": -9.2, "upper_mark_eV": -8.9}, "Pu 6d": {"electrons_per_atom": 2.1, "centre_eV": null, "lower_mark_eV": null, "upper_mark_eV": -1.4}, "Pu 5f": {"electrons_per_atom": 5.3, "centre_eV": -0.78, "lower_mark_eV": -1.7, "upper_mark_eV": -0.2}, "Sn 5s": {"electrons_per_atom": 1.7, "centre_eV": -6.52, "lower_mark_eV": -10.3, "upper_mark_eV": -1.2}, "Sn 5p": {"electrons_per_atom": 2.2, "centre_eV": null, "lower_mark_eV": null, "upper_mark_eV": -1.3}, "Te 5s": {"electrons_per_atom": 1.7, "centre_eV": -10.7, "lower_mark_eV": -11.5, "upper_mark_eV": -8.2}, "Te 5p": {"electrons_per_atom": 4.5, "centre_eV": -2.09, "lower_mark_eV": -3.6, "upper_mark_eV": -0.9}}, "shares_within_0.3_eV_of_the_valence_band_top_percent": {"Pu 5f": 82, "Te 5p": 14, "Sn 5s": 1, "Pu 6d": 1, "Sn 5p": 1, "the rest": 1}, "shares_within_0.3_eV_of_the_conduction_band_bottom_percent": {"Pu 5f": 89, "Te 5p": 6, "Pu 6d": 3, "Sn 5p": 1, "the rest": 1}, "shares_of_the_highest_filled_state_percent": {"Te 5p": 58, "Pu 5f": 30, "Sn 5s": 5, "Sn 5p": 3, "Pu 6d": 1, "the rest": 3}, "shares_of_the_lowest_empty_state_percent": {"Pu 5f": 94, "Pu 6d": 2, "Te 5p": 2, "Sn 5p": 1, "the rest": 1}, "other_spins_edge_below_the_valence_band_top_eV": 0.26, "other_spins_edge_above_the_conduction_band_bottom_eV": 0.32, "top_and_bottom_have_opposite_spins": false}, "structure": {"cell": {"a": 9.731, "b": 4.464, "c": 12.211, "beta": 111.01}, "sites": [["Cs", "2e", 0.2233, 0.25, 0.2726], ["Pu", "2e", 0.6304, 0.25, 0.1594], ["Sn", "2e", 0.1285, 0.25, 0.5538], ["Te", "2e", 0.1239, 0.25, 0.7847], ["Te", "2e", 0.6094, 0.25, 0.8974], ["Te", "2e", 0.6595, 0.25, 0.4283]], "relaxed_in": "r²SCAN+rVV10", "starting_structure": "a calculated one from the Alexandria database"}, "ground_state": {"method": "r²SCAN+rVV10", "program": "our DFT code", "energy_above_hull_meV_per_atom": 11, "magnetic_order": "ferromagnetic", "kind_of_order_is_decided_in_this_method": false}, "notes_on_the_results": {"notes": ["Part of Pu 6d lies far down, among the s bands, which pull its lower mark down to −10.7 eV, and can pull its centre too, which comes out at −3.58 eV, so neither is given as a value.", "Part of Sn 5p lies far down, among the s bands, which pull its lower mark down to −9.8 eV, and can pull its centre too, which comes out at −3.48 eV, so neither is given as a value.", "The highest energy at which Cs 5p holds most of the states is −8.79 eV, and the next band begins 1.15 eV above that.", "The remaining notes are on the crystal's structure and ground state.", "The ground state's moments on plutonium are the spins alone, without the orbital moments that spin–orbit coupling brings. The real moments on plutonium, and their order, may be quite different, or they may vanish.", "The magnetic order is undecided, since the states that were compared may fill their orbitals differently."]}, "run_times": {"this_property": ["Our DFT code, r²SCAN+rVV10 single point with density of states (12 atoms, 84 k-points, 390-point k-mesh for the density of states, spin-polarised): 4.9 min on 16 vCPUs (Intel Xeon)."]}}